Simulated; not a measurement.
{"material": "AlN with Sc on 33.3% of the cation sites, with the dopants in quasi-random arrangement 2, stress-free", "wanted": "its permittivity, stiffness and piezoelectric constants", "series": ["AlN with 16 Sc on cation sites, in a cell of 48 formula units, stress-free: the dopants' arrangement changes", "AlN with n Sc on cation sites, in a cell of 48 formula units, with the dopants in quasi-random arrangement 2, stress-free: the number n changes"], "method": "Plane-wave PAW DFT in our DFT code, at 0 K, in a neutral periodic cell of 48 formula units, Al32Sc16N48, with a smooth cutoff centred at 570 eV (510 in HSE06). Structures were searched with the learned potential PET-MAD, and relaxed on the forces of r²SCAN+rVV10. The cations are in one fixed quasi-random arrangement. The cell's a and c are relaxed, and it keeps its hexagonal shape. Values in r²SCAN, PBEsol, LDA and HSE06 are each relaxed again in that functional, on its own lattice. Gaps are between the last filled and the first empty level on four k-points that include Γ, after a search for lower electronic states. Optical permittivities and Born charges are by perturbation theory, on k-points that our DFT code refines. The ions' harmonic response, the stiffness and the Berry phases are by finite differences on the k-point (¼, ¼, ¼), and in HSE06 on those four points.", "definitions": "Permittivities are relative and at fixed strain, stiffnesses are at fixed field, and piezoelectric constants are the proper ones. All are those of one domain, with no part from moving walls, hopping defects or a change of phase. Axis 3 is c, from a cation to the anion that it bonds along c, and the tensors are averaged about it. d33f = e33/C33 and e31f = e31 − e33·C13/C33 are a clamped film's, kt² = e33²/(e33² + ε₀·ε33·C33), and the sound speed is the longitudinal one at open circuit. The effective polar frequency is that at which one vibration with all the Born charges' strength would give the ions' part of the permittivity. The shifts are means along axis 3, for a field or a strain along it, and linearity is tested only there. Coordinations are Hoppe's effective ones.", "known_errors": ["Mean errors of r²SCAN+rVV10 against measurements at room temperature, with marks that were set beforehand: undoped wurtzites' stiffness, 5% on 15 values (mark 10%); undoped wurtzites' piezoelectric constants, 17% on 6 values (mark 20%); undoped wurtzites' static permittivity, 8% on 5 values (mark 15%); AlScN's stiffness, 5% on 14 values (mark 10%) and 8% on 6 changes with doping (mark 50%); AlScN's piezoelectric constants e, 10% on 11 values (mark 20%) and 22% on 2 changes with doping (mark 50%); AlScN's piezoelectric constants d, 13% on 7 values (mark 30%); d33 in wurtzite alloys other than AlScN, 57% on 4 values (mark 30%), which misses; their gain in d33, 37% on 6 changes with doping (mark 50%); AlN alloys' coupling, 36% on 7 values (mark 30%) and 65% on 2 changes with doping (mark 50%), which misses; AlN alloys' sound speed, 6% on 5 values (mark 7%) and 20% on 3 changes with doping (mark 50%); AlN alloys' static permittivity, 19% on 8 values (mark 20%); wurtzites' optical permittivity, 12% on 11 values (mark 10%) and 37% on 5 changes with doping (mark 50%), which misses.", "For AlN and its alloys alone, the sizes were off by these amounts: static permittivity −35 to +15% (9 values); constants e −13 to +24% (14 values); constants d −22 to +28% (9 values); coupling −4 to +94% (7 values); stiffness −16 to +14% (19 values); optical permittivity −6 to −3% (3 values).", "Most alloys' measured values are films' or resonators', and laboratories differ by up to about half, so that error may not all be the method's. Strained films, GaN's piezoelectric constants and hosts other than AlN, GaN and ZnO weren't checked against measurements.", "Against denser k-meshes, in three alloys, the semilocal permittivities, stiffnesses and e33 moved by 0.2% at most, and the shears' e by under 2%.", "In 8 polar cells VASP, along our DFT code's patterns of shifts, differed on average by 12.6% in the ions' part of ε33, 1.2% in e33 and 0.3% in C33.", "In 12 nitride alloys, the standard deviation between two or three quasi-random arrangements was 0 to 8% in e33, 1 to 12% in d33f and 0 to 5% in ε33."], "phases": {"wurtzite": {"static_permittivity_33": {"r²SCAN+rVV10": 12.97, "r²SCAN": 12.93, "PBEsol": 13.96, "LDA": 13.8, "HSE06": 12.81}, "static_permittivity_11": {"r²SCAN+rVV10": 9.46, "r²SCAN": 9.49, "PBEsol": 10.02, "LDA": 9.83, "HSE06": 9.26}, "optical_permittivity_33": {"r²SCAN+rVV10": 5.21, "r²SCAN": 5.18, "PBEsol": 5.71, "LDA": 5.66, "HSE06": 4.95}, "optical_permittivity_11": {"r²SCAN+rVV10": 4.97, "r²SCAN": 4.96, "PBEsol": 5.41, "LDA": 5.37, "HSE06": 4.74}, "e33_C_per_m2": {"r²SCAN+rVV10": 2.55, "r²SCAN": 2.45, "PBEsol": 2.71, "LDA": 2.87, "HSE06": 2.56}, "e31_C_per_m2": {"r²SCAN+rVV10": -0.74, "r²SCAN": -0.7, "PBEsol": -0.77, "LDA": -0.81, "HSE06": -0.72}, "e15_C_per_m2": {"r²SCAN+rVV10": -0.23, "r²SCAN": -0.22, "PBEsol": -0.24, "LDA": -0.25, "HSE06": -0.22}, "d33_pm_per_V": {"r²SCAN+rVV10": 22.2, "r²SCAN": 20.3, "PBEsol": 29.0, "LDA": 31.7, "HSE06": 22.3}, "d31_pm_per_V": {"r²SCAN+rVV10": -7.9, "r²SCAN": -7.2, "PBEsol": -10.2, "LDA": -11.1, "HSE06": -7.9}, "d15_pm_per_V": {"r²SCAN+rVV10": -2.2, "r²SCAN": -2.1, "PBEsol": -2.4, "LDA": -2.4, "HSE06": -2.1}, "d33f_pm_per_V": {"r²SCAN+rVV10": 12.19, "r²SCAN": 11.49, "PBEsol": 14.59, "LDA": 15.23, "HSE06": 12.31}, "e31f_C_per_m2": {"r²SCAN+rVV10": -2.36, "r²SCAN": -2.19, "PBEsol": -2.68, "LDA": -2.94, "HSE06": -2.35}, "thickness_coupling_kt2_percent": {"r²SCAN+rVV10": 21.3, "r²SCAN": 19.7, "PBEsol": 24.3, "LDA": 26.4, "HSE06": 21.7}, "C33_GPa": {"r²SCAN+rVV10": 209, "r²SCAN": 213, "PBEsol": 186, "LDA": 189, "HSE06": 208}, "C11_GPa": {"r²SCAN+rVV10": 316, "r²SCAN": 314, "PBEsol": 298, "LDA": 313, "HSE06": 318}, "C12_GPa": {"r²SCAN+rVV10": 152, "r²SCAN": 148, "PBEsol": 149, "LDA": 159, "HSE06": 150}, "C13_GPa": {"r²SCAN+rVV10": 133, "r²SCAN": 130, "PBEsol": 131, "LDA": 140, "HSE06": 132}, "C44_GPa": {"r²SCAN+rVV10": 106, "r²SCAN": 105, "PBEsol": 99, "LDA": 104, "HSE06": 107}, "sound_speed_along_c_km_per_s": {"r²SCAN+rVV10": 8.86, "r²SCAN": 8.86, "PBEsol": 8.5, "LDA": 8.58, "HSE06": 8.85}, "gap_eV": {"r²SCAN+rVV10": 3.84, "r²SCAN": 3.88, "PBEsol": 3.36, "LDA": 3.3, "HSE06": 4.74}, "lattice_constants_A": {"r²SCAN+rVV10": [3.264, 4.984], "r²SCAN": [3.266, 5.002], "PBEsol": [3.271, 4.965], "LDA": [3.248, 4.909], "HSE06": [3.265, 4.984]}, "what_explains_them_in_r²SCAN+rVV10": {"c_over_a": 1.527, "mean_u": 0.396, "least_and_most_buckling_of_a_column_A": [0.33, 0.61], "volume_per_cation_site_A3": 22.99, "density_g_per_cm3": 3.393, "by_element": {"Al": {"coordination": 4.0, "bond_A": 1.906, "bader_charge_e": 2.49, "born_charge_11_33_e": [2.63, 2.76], "shift_against_N_pm_per_MV_per_cm": 0.26, "shift_against_N_pm_per_percent_of_strain": 1.05}, "Sc": {"coordination": 4.0, "bond_A": 2.075, "bader_charge_e": 1.88, "born_charge_11_33_e": [3.01, 3.25], "shift_against_N_pm_per_MV_per_cm": 0.45, "shift_against_N_pm_per_percent_of_strain": 2.31}, "N": {"coordination": 3.8, "bond_A": 1.946, "bader_charge_e": -2.29, "born_charge_11_33_e": [-2.76, -2.92]}}, "largest_shear_stress_that_the_held_shape_leaves_GPa": 1.0, "effective_polar_frequency_11_33_per_cm": [613, 493], "ions'_part_of_the_permittivity_33": {"linear": 7.76, "between fields of ±1 MV/cm": 7.74}, "with_the_ions_clamped": {"e33_C_per_m2": -0.49, "C33_GPa": 365}, "ions'_part_of_e33_C_per_m2": {"linear": 3.04, "between strains of ±0.5%": 3.05}}}}, "changes": {"from": "AlN with Sc on 33.3% of the cation sites, stress-free", "the wurtzite phase's static permittivity along c": {"r²SCAN+rVV10": 0.04, "r²SCAN": 0.04, "PBEsol": 0.05, "LDA": 0.04, "HSE06": 0.03, "methods_agree_on_the_sign": "too close to tell"}, "the wurtzite phase's e33, in C/m²": {"r²SCAN+rVV10": 0.03, "r²SCAN": 0.04, "PBEsol": 0.02, "LDA": 0.02, "HSE06": 0.03, "methods_agree_on_the_sign": "yes"}, "the wurtzite phase's d33 with its plane clamped, in pm/V": {"r²SCAN+rVV10": 0.13, "r²SCAN": 0.17, "PBEsol": 0.07, "LDA": -0.06, "HSE06": 0.14, "methods_agree_on_the_sign": "no"}, "the wurtzite phase's thickness coupling kt², in %": {"r²SCAN+rVV10": 0.3, "r²SCAN": 0.4, "PBEsol": 0.3, "LDA": 0.0, "HSE06": 0.3, "methods_agree_on_the_sign": "too close to tell"}, "the wurtzite phase's C33, in GPa": {"r²SCAN+rVV10": 0, "r²SCAN": 0, "PBEsol": 1, "LDA": 2, "HSE06": 0, "methods_agree_on_the_sign": "too close to tell"}}, "r²SCAN+rVV10_structure_of_the_wurtzite_phase": {"cell_A": [[9.793, 0.0, 0.0], [0.0, 11.308, 0.0], [0.0, 0.0, 9.967]], "fractional_positions": {"Al": "0.0039 0.0021 0.0003; 0.1539 0.2510 0.0019; 0.0058 0.1659 0.2527; 0.1614 0.4224 0.2583; 0.9979 0.9993 0.5042; 0.1627 0.2545 0.5035; 0.0069 0.1654 0.7520; 0.1618 0.4139 0.7465; 0.1580 0.7554 0.0016; 0.0029 0.6662 0.2548; 0.1647 0.9120 0.2553; 0.9981 0.5027 0.5069; 0.1578 0.7473 0.5030; 0.0055 0.6730 0.7509; 0.1592 0.9159 0.7499; 0.4943 0.2557 0.5148; 0.3183 0.1708 0.7559; 0.4929 0.4193 0.7442; 0.3194 0.6667 0.2563; 0.5011 0.9133 0.2614; 0.3231 0.5005 0.5089; 0.3232 0.6692 0.7495; 0.6724 0.9969 0.9996; 0.8411 0.2373 0.0002; 0.6783 0.9983 0.5064; 0.8439 0.2499 0.5057; 0.8412 0.4096 0.7515; 0.8406 0.7529 0.0014; 0.6771 0.6644 0.2620; 0.6742 0.4922 0.5104; 0.8449 0.7531 0.5024; 0.8461 0.9167 0.7569", "Sc": "0.9998 0.5019 0.9909; 0.3275 0.9943 0.9966; 0.5019 0.2491 0.9807; 0.3260 0.1713 0.2406; 0.4947 0.4250 0.2562; 0.3255 0.0059 0.4926; 0.3221 0.5037 0.9909; 0.5037 0.7508 0.0057; 0.4972 0.7419 0.4820; 0.4998 0.9156 0.7372; 0.6654 0.1619 0.2535; 0.8392 0.4134 0.2476; 0.6761 0.1666 0.7356; 0.6718 0.5014 0.9883; 0.8409 0.9160 0.2392; 0.6757 0.6671 0.7331", "N": "0.0217 0.0081 0.1900; 0.1501 0.2645 0.1930; 0.0038 0.1642 0.4448; 0.1604 0.4177 0.4523; 0.0018 0.0030 0.6954; 0.1627 0.2520 0.6930; 0.0024 0.1612 0.9420; 0.1605 0.4030 0.9327; 0.0103 0.5086 0.2000; 0.1619 0.7524 0.1946; 0.9993 0.6645 0.4464; 0.1498 0.9078 0.4447; 0.9991 0.5052 0.7020; 0.1653 0.7527 0.6920; 0.0002 0.6800 0.9395; 0.1505 0.9112 0.9390; 0.3337 0.9851 0.2150; 0.5013 0.2554 0.1889; 0.3314 0.1861 0.4494; 0.4984 0.4218 0.4690; 0.3164 0.0085 0.7055; 0.4823 0.2528 0.7085; 0.3132 0.1702 0.9506; 0.4961 0.4240 0.9339; 0.3165 0.5080 0.2007; 0.5001 0.7444 0.2291; 0.3104 0.6584 0.4450; 0.5132 0.9253 0.4548; 0.3242 0.5024 0.7011; 0.4865 0.7384 0.6919; 0.3182 0.6813 0.9399; 0.5122 0.9218 0.9440; 0.6547 0.9885 0.1906; 0.8448 0.2358 0.1913; 0.6680 0.1707 0.4733; 0.8378 0.4131 0.4574; 0.6871 0.9893 0.6933; 0.8569 0.2534 0.6927; 0.6834 0.1556 0.9472; 0.8362 0.3961 0.9437; 0.6682 0.5105 0.1981; 0.8377 0.7376 0.1943; 0.6880 0.6568 0.4585; 0.8371 0.9177 0.4476; 0.6714 0.4822 0.7022; 0.8549 0.7602 0.6908; 0.6833 0.6775 0.9400; 0.8396 0.9178 0.9549"}}, "run_times": ["one phase's search with PET-MAD, and its r²SCAN+rVV10 relaxations in our DFT code (96 atoms): 160 s on 4 vCPUs (AMD EPYC).", "one phase's search with PET-MAD, and its r²SCAN+rVV10 relaxations in our DFT code (96 atoms): 183 s on 8 vCPUs (AMD EPYC).", "r²SCAN+rVV10 relaxations and responses to fields and strains, for 1 phase, in our DFT code (96 atoms): 848 s on 8 vCPUs (AMD EPYC).", "the phases relaxed again in r²SCAN, in our DFT code, with steps from PET-MAD (96 atoms): 42 s on 4 vCPUs (AMD EPYC).", "r²SCAN relaxations and responses to fields and strains, for 1 phase, in our DFT code (96 atoms): 666 s on 8 vCPUs (AMD EPYC).", "the phases relaxed again in PBEsol, in our DFT code, with steps from PET-MAD (96 atoms): 48 s on 4 vCPUs (AMD EPYC).", "PBEsol relaxations and responses to fields and strains, for 1 phase, in our DFT code (96 atoms): 455 s on 8 vCPUs (AMD EPYC).", "the phases relaxed again in LDA, in our DFT code, with steps from PET-MAD (96 atoms): 43 s on 4 vCPUs (AMD EPYC).", "LDA relaxations and responses to fields and strains, for 1 phase, in our DFT code (96 atoms): 329 s on 8 vCPUs (AMD EPYC).", "HSE06 relaxations and responses to fields and strains, for 1 phase, in our DFT code (96 atoms): 133 s on one H200."]}